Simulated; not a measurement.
{"formula": "NH4CuPO4·H2O", "space_group": "P2_1/c", "property": "electric field gradients and quadrupole couplings", "method": {"name": "r²SCAN+U+rVV10 (U = 3 eV on Cu)", "program": "dft", "known_error": "In our tests on 74 crystals, none a known magnet or with a U, 83 quadrupole couplings lay typically 10% from the measured ones, but small ones can be far off, and in four salts with nearly degenerate d orbitals Fe's Mössbauer splittings were mostly 1.6 to 3 times too large."}, "notes": ["The gradients are for atoms at rest. Vzz is the tensor's principal value of largest size. A coupling is the size of eQVzz/h, for the isotope's tabulated quadrupole moment Q (Stone, IAEA, INDC(NDS)-0833, 2021). A site's number counts its element's sites in the structure's order.", "The gradients are those of the magnetic state, whose order, uneven filling of the orbitals or slight distortion can give a site a gradient or an asymmetry that the structure's symmetry forbids. Where it makes a site's atoms differ, the largest is given. An NQR line leaves out the hyperfine field of that order, which would split it.", "Our tests had no ²H, and no ¹⁴N in a molecule. Where water or a CH₃, NH₃ or NH₄ group turns, a measured coupling is an average, and can be far smaller.", "The remaining notes are on the crystal's structure and ground state.", "In our tests on ten oxides and oxychlorides of divalent Cu, the gap in r²SCAN with a U missed measured ones by 0.4 eV on average, and was from 1.0 too narrow to 0.4 too wide.", "r²SCAN+U+rVV10 can choose the wrong magnetic order, or give one to a crystal that really has none."], "caution": "Some of these results are doubtful; see the notes after them.", "values": {"sites": {"N": {"Vzz_1e21_V_per_m2": 0.59, "asymmetry": 0.75, "isotope": "14N", "quadrupole_coupling_size_MHz": 0.289, "highest_NQR_line_MHz": 0.271}, "H1": {"Vzz_1e21_V_per_m2": 2.38, "asymmetry": 0.01, "isotope": "2H", "quadrupole_coupling_size_MHz": 0.164, "highest_NQR_line_MHz": 0.124}, "H2": {"Vzz_1e21_V_per_m2": 2.54, "asymmetry": 0.02, "isotope": "2H", "quadrupole_coupling_size_MHz": 0.176, "highest_NQR_line_MHz": 0.133}, "H3": {"Vzz_1e21_V_per_m2": 2.4, "asymmetry": 0.02, "isotope": "2H", "quadrupole_coupling_size_MHz": 0.166, "highest_NQR_line_MHz": 0.126}, "H4": {"Vzz_1e21_V_per_m2": 2.97, "asymmetry": 0.01, "isotope": "2H", "quadrupole_coupling_size_MHz": 0.205, "highest_NQR_line_MHz": 0.155}, "H5": {"Vzz_1e21_V_per_m2": 2.75, "asymmetry": 0.11, "isotope": "2H", "quadrupole_coupling_size_MHz": 0.19, "highest_NQR_line_MHz": 0.148}, "H6": {"Vzz_1e21_V_per_m2": 3.01, "asymmetry": 0.07, "isotope": "2H", "quadrupole_coupling_size_MHz": 0.208, "highest_NQR_line_MHz": 0.16}, "Cu": {"Vzz_1e21_V_per_m2": -15.5, "asymmetry": 0.26, "Vzz_axis": "at 82° to its shortest bond (to O)", "isotope": "63Cu", "quadrupole_coupling_size_MHz": 82.5, "highest_NQR_line_MHz": 41.7}, "P": {"Vzz_1e21_V_per_m2": -1.36, "asymmetry": 0.81}, "O1": {"Vzz_1e21_V_per_m2": 8.05, "asymmetry": 0.14, "isotope": "17O", "quadrupole_coupling_size_MHz": 4.98, "highest_NQR_line_MHz": 1.49}, "O2": {"Vzz_1e21_V_per_m2": -9.79, "asymmetry": 0.9, "isotope": "17O", "quadrupole_coupling_size_MHz": 6.06, "highest_NQR_line_MHz": 1.63}, "O3": {"Vzz_1e21_V_per_m2": 8.82, "asymmetry": 0.78, "isotope": "17O", "quadrupole_coupling_size_MHz": 5.46, "highest_NQR_line_MHz": 1.5}, "O4": {"Vzz_1e21_V_per_m2": 9.21, "asymmetry": 0.44, "isotope": "17O", "quadrupole_coupling_size_MHz": 5.7, "highest_NQR_line_MHz": 1.65}, "O5": {"Vzz_1e21_V_per_m2": 9.29, "asymmetry": 0.77, "isotope": "17O", "quadrupole_coupling_size_MHz": 5.75, "highest_NQR_line_MHz": 1.58}}}, "structure": {"cell": {"a": 8.593, "b": 7.478, "c": 7.318, "beta": 94.64}, "sites": [["N", "4e", 0.0297, 0.2294, 0.0309], ["H", "4e", 0.0311, 0.6789, 0.8947], ["H", "4e", 0.0435, 0.6756, 0.5747], ["H", "4e", 0.0714, 0.1265, 0.1176], ["H", "4e", 0.1245, 0.2113, 0.4792], ["H", "4e", 0.2918, 0.0644, 0.6828], ["H", "4e", 0.2902, 0.5651, 0.3519], ["Cu", "4e", 0.4593, 0.1889, 0.9333], ["P", "4e", 0.3113, 0.5469, 0.8304], ["O", "4e", 0.1395, 0.5514, 0.7563], ["O", "4e", 0.27, 0.0608, 0.8146], ["O", "4e", 0.3313, 0.1059, 0.4756], ["O", "4e", 0.3522, 0.7266, 0.9264], ["O", "4e", 0.4193, 0.504, 0.6781]], "relaxed_in": "r²SCAN+U+rVV10 (U = 3 eV on Cu)", "starting_structure": "a calculated one from the Materials Project"}, "ground_state": {"method": "r²SCAN+U+rVV10", "program": "dft", "energy_above_hull_meV_per_atom": 0, "magnetic_order": "ferrimagnetic", "kind_of_order_is_decided_in_this_method": false}, "notes_on_the_results": {"notes": ["By Löwdin's projections, Cu's d orbitals hold 9.24 electrons, and dxy + dx²−y² − (dxz + dyz)/2 − dz² is −0.69, with z along the axis of Vzz. These counts move charge from anions to cations, so they compare only between sites with like neighbours, and to about 0.03 electron. A positive imbalance makes Vzz more positive, but uneven p orbitals, which aren't counted, often outweigh it.", "Where the asymmetry is near 1, Vzz's sign and axis say little.", "The remaining notes are on the crystal's structure and ground state.", "The lowest calculated mixture of competing phases rests on the fitted energy of Cu, with which that metal's compounds are usually off by 0.1 eV for each of its atoms, and seldom by over 0.3. Alloys and other metal-rich compounds of Cu are left out in r²SCAN+U+rVV10, and one of them might lower the mixture.", "The magnetic order is undecided, since the lowest states are too close to rank with confidence.", "The electrons with a U may settle in several states, and this is the lowest that a search found in this cell."]}, "run_times": {"this_property": ["r²SCAN+U+rVV10 single point with electric field gradients (56 atoms, 90 k-points, spin-polarised): 5.1 min on 16 vCPUs (AMD EPYC).", "r²SCAN+U+rVV10 single point (56 atoms, 90 k-points, spin-polarised): 4.0 min on 16 vCPUs (AMD EPYC).", "Together these used 2.4 vCPU-hours."]}}